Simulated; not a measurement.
{"formula": "Mg2SiO4", "space_group": "Cmc2_1", "property": "point defect", "of": {"defect": "interstitial O"}, "method": {"name": "r²SCAN supercell at one k-point, searched from several starting structures in PBEsol, relaxed in VASP, given its energies by single points in our DFT code, corrected for its size, and set against HSE06's band edges", "program": "VASP 6.6.1 for the supercells' structures, with our DFT code for their energies, our DFT code for the band edges and the permittivity, and pydefect 0.10.1 for the correction", "known_error": "This sort of defect wasn't checked systematically, but donors' levels deeper than 0.1 eV were 0.4 eV from measured ones on average, and anion vacancies' 0.6 eV; formation energies were 0.5 eV off for Schottky and Frenkel pairs, nearly all in halides, and a like calculation of neutral oxygen vacancies was 0.8 eV off. All those tests but the oxygen vacancies' had VASP's energies for the supercells, and not our DFT code's. The cells weren't relaxed again in our DFT code, which would usually change the energies only slightly. A capture's relaxation and emission peak are more sensitive to that."}, "notes": ["Charges from +2 to −2 were calculated, in a supercell of 112 atoms whose images lie 10.9 Å apart. There, at one mean-value k-point, away from Γ, VASP relaxed 16 defect structures with PBEsol, and then, with r²SCAN, the best at each charge that the defect held. A relaxation stops, often at its first step in the second functional, once it is predicted to gain under 4 meV more in the first or 8 meV in the second, and that gain is counted. One that runs out of steps may have up to 50 meV left. The size correction (after Kumagai and Oba) uses a static permittivity of 10.6 to 18.4 by axis.", "The remaining notes are on the crystal's structure and ground state.", "The gap in r²SCAN is typically 20 to 30% too narrow, by our tests."], "caution": "Some of these results are doubtful; see the notes after them.", "structure": {"cell": {"a": 2.765, "b": 9.376, "c": 9.366}, "sites": [["Mg", "4a", 0, 0.1091, 0], ["Mg", "4a", 0, 0.3613, 0.169], ["Si", "4a", 0, 0.373, 0.8143], ["O", "4a", 0, 0.0061, 0.253], ["O", "4a", 0, 0.2477, 0.361], ["O", "4a", 0, 0.2946, 0.642], ["O", "4a", 0, 0.4548, 0.9776]], "relaxed_in": "r²SCAN", "starting_structure": "a calculated one from the Materials Project"}, "values": {"host_band_gap_eV": 6.74, "stable_charges": [2, 0, -1, -2], "transition_levels": [{"charges": "+2/0", "above_valence_band_eV": 1.21, "below_conduction_band_eV": 5.53}, {"charges": "0/-1", "above_valence_band_eV": 2.5, "below_conduction_band_eV": 4.25}, {"charges": "-1/-2", "above_valence_band_eV": 3.87, "below_conduction_band_eV": 2.88}], "formation_energy_with_fermi_level_at_valence_band_top_eV": {"+2": 1.95, "+1": 3.53, "0": 4.37, "-1": 6.87, "-2": 10.74}, "formation_energy_with_fermi_level_in_mid_gap_eV": 3.5, "growth_for_these_energies": {"favours_the_defect": "most", "chemical_potentials_from_elements_at_0_K_eV": {"O": -1.22}, "in_equilibrium_with": ["the phases into which the crystal would decompose, in its place", "solid Mg₁₄Si₅O₂₄", "solid MgSiO₃ from the Materials Project", "solid Mg₃₂Si₁₆O₆₃(O₂)"]}, "opposite_growth": {"chemical_potentials_from_elements_at_0_K_eV": {"O": -3.35}, "in_equilibrium_with": ["the phases into which the crystal would decompose, in its place", "solid Mg₁₄Si₅O₂₄", "solid MgSiO₃ from the Materials Project", "solid Mg₃₂Si₁₆O₆₃"], "adds_to_formation_energy_eV": 2.13}, "unpaired_electrons": {"+2": 0, "0": 0, "-1": 1, "-2": 0}, "capture_of_a_carrier": {"charge_before": -2, "captures": "hole", "zero_phonon_line_eV": 3.87, "relaxation_energy_eV": null, "mean_phonon_energy_meV": null, "huang_rhys_factor": null, "classical_barrier_to_nonradiative_capture_eV": null, "emission_peak_if_radiative_eV": null, "emission_width_at_300_K_eV": null}}, "ground_state": {"method": "r²SCAN", "program": "our DFT code", "energy_above_hull_meV_per_atom": 208, "magnetic_order": "none"}, "notes_on_the_results": {"notes": ["Aligned by the mean electrostatic potential, HSE06's valence-band top lies 0.91 eV below r²SCAN's, and its conduction-band bottom 0.12 eV above r²SCAN's, whose gap is 5.71 eV with the supercell's settings. Unless it is said below, a deep level stays put while those edges move, so its depth changes by that edge's shift.", "The formation energies and levels are from single points in our DFT code with r²SCAN, at the same k-point, on the structures that VASP relaxed: the perfect cell's and the defect's at charges of +2, +1, 0, −1 and −2. The elements' energies are our DFT code's too, as the chemical potentials are. The structures, the spins, the orbitals that decide which states count and the relaxation that follows a capture are VASP's. So are r²SCAN's own gap and band edges above, and the energy by which the perfect crystal traps a carrier, which therefore compares only roughly with the energies here.", "The level (+2/0) takes more than one electron at once (negative U), and there the charge +1 lies 0.37 eV higher.", "At a charge of −2, it has 1 Si at 1.60 Å and 3 Mg at 1.80 to 2.18 Å. At a charge of −1, with one unpaired electron and 88% of the atoms' spin on two O, it has 1 Si at 1.66 Å, 1 O at 1.87 Å and 2 Mg at 1.89 to 2.10 Å, and one O atom has moved 1.0 Å away from it. At a charge of 0, it has 1 O at 1.42 Å. At a charge of +2, it has 2 O at 1.47 Å, and one Mg atom has moved 1.0 Å away from it.", "These energies put the crystal 180 meV per atom above its competing phases of other formulas, so it is taken as level with them, which narrows the chemical potentials' range or fixes them. From its element at 0 K, whatever else that would form, it costs 1.22 eV less.", "At a charge of −2 the defect can capture a hole from the valence-band top, which frees 3.87 eV. The energy that the atoms then give to phonons is uncertain, since before they move the captured carrier may lie partly in a band, so it isn't given, and nor is what follows from it. Any error in HSE06's gap passes into these energies. The hole is taken from its band's edge, though by this method it first traps itself in this crystal, by 0.96 eV, which would lower the zero-phonon line by as much.", "O₂ is taken as no richer than at 1000 K and 1 bar, and all else is at 0 K. With the Fermi level less than 1.38 eV below the conduction-band bottom its energy is below zero, so it would form until it had pushed the Fermi level back. No growth is in equilibrium with so unstable a crystal. Its own atoms' chemical potentials are on average 0.18 eV higher than those that are used, and one element's may be many times that, which would shift the formation energies, but not the levels.", "Each charge's spin was chosen at a k-point that splits degenerate levels, and in PBEsol unless another came close there, so a higher one may be the true one. Only its likeliest places were calculated, so a lower one may have been missed. Only the nearest neighbours are listed, so longer bonds may be left out. HSE06 often makes so wide a gap too narrow, by a few tenths of an eV or, in the widest, by over 2 eV, so levels may lie further from one edge or both than is given, and one just inside the true gap may be missed. The edges' error also passes into the formation energies of charged states, and of those with a shallow or localised carrier.", "The remaining notes are on the crystal's structure and ground state.", "The crystal lies 208 meV per atom above another structure of this formula, a measured one (COD 9014297) in space group Pnma."]}, "run_times": {"this_property": ["Our DFT code, r²SCAN single point (14 atoms, 80 k-points): 11 s on 4 vCPUs (AMD EPYC).", "Our DFT code, HSE06 single point with band energies (14 atoms, 40 k-points, bands at 1 k-point): 22 s on 16 vCPUs (AMD EPYC).", "Our DFT code, r²SCAN single point with band energies (14 atoms, 225 k-points, bands at 4 k-points): 17 s on 4 vCPUs (AMD EPYC).", "Our DFT code, r²SCAN DFPT Γ-point phonons, permittivity and Born charges with their ground state (14 atoms, 80 k-points, further k-points of its own for the field's response): 29 s on 16 vCPUs (AMD EPYC).", "pydefect, finite-size charge corrections, 17 runs: 2 to 3 s each on 4 vCPUs (AMD EPYC), summing to 42 s.", "Our DFT code, r²SCAN single point, 6 runs (1 k-point): from 56 s (113 atoms) to 1.9 min (113 atoms, spin-polarised, charged cell) on 4 vCPUs (Intel Xeon), summing to 8.2 min.", "Its runs, timed or not, include those on the perfect crystal, and any on an element, but not those behind its hull of competing phases."]}}